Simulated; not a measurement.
{"material": "Al0.67Sc0.33N with In on 4.17% of the cation sites, stress-free", "series": ["Wurtzites with 2 In on cation sites, in a cell of 48 formula units, stress-free: the host changes", "Al0.67Sc0.33N with 2 X on cation sites, in a cell of 48 formula units, stress-free: the element X changes", "Al0.67Sc0.33N with n In on cation sites, in a cell of 48 formula units, stress-free: the number n changes"], "method": "Plane-wave PAW DFT in our DFT code, with static nuclei, in a neutral periodic cell of 48 formula units, Al30Sc16In2N48. Structures were searched with the learned potential PET-MAD, which also proposed the steps, and relaxed on r²SCAN+rVV10's forces at the k-point (¼, ¼, ¼). Values in r²SCAN, PBEsol and LDA are each relaxed again in that functional, on its own lattice, and HSE06's are single points on the r²SCAN+rVV10 structures. Energies, gaps and charges are taken on four k-points that include Γ, after a search for lower electronic states, which also tries spin in the main method, and in the others if the gap is narrow. A gap is between the last filled and the first empty level there, a defect's included. The smooth cutoff is centred at 570 eV, or 510 eV in HSE06. The cell's size and c/a are free, and it keeps its hexagonal or cubic shape. The cations are in one fixed quasi-random arrangement. Coordinations are Hoppe's effective ones, with their weighted bond lengths. The layered structure is the wurtzite's own cell, relaxed with each column's mean buckling held at zero, so it needn't be a minimum. Rock salt and zinc blende have a quasi-random arrangement of their own. Two cells' levels are lined up by the mean electrostatic potential at their N atoms. There is no vibrational, surface or interface energy.", "known_errors": ["The checks against measurements give mean differences, for r²SCAN+rVV10 unless another method is named. Our marks were set beforehand. A value's is in brackets, and changes between compositions or stresses have to be within 50% of their size, with 80% going the right way.", "The lattice constant a, against AlScN and GaScN films: 0.8% off on 13 values (mark 1%); the changes are 31% off; 9 of 9 go the right way. This met our marks.", "The ratio c/a, against AlScN, AlBN, GaScN and ZnMgO films: 0.9% off on 20 values (mark 1.5%); the changes are 33% off; 12 of 12 go the right way. This met our marks.", "The HSE06 gap, against AlScN, AlBN, AlYN and ZnMgO films: 12% off on 13 values (mark 10%); the changes are 39% off; 7 of 8 go the right way. This missed our marks.", "The dopant's share past which rock salt is lower than wurtzite, against where it first appears in films: 33% off on 4 values (mark 25%). This missed our marks. It's 49% against 35 to 40% in AlScN, 37% against 58% in ZnMgO, and 19% against 30% in AlCrN.", "Other dopants weren't checked, nor the effects of vacancies or strain.", "VASP's r²SCAN+rVV10 differs by 1% on 7 energies (of 339 meV per formula unit on average).", "In undoped crystals, on 33 energies (of 350 meV per formula unit on average), the differences from the RPA are 3% for r²SCAN+rVV10, 5% for r²SCAN, 9% for PBEsol, 6% for LDA and 4% for HSE06.", "A doped cell's stress-free phases are searched twice, the second time harder. So a lower form may remain.", "Another quasi-random arrangement of the dopants changed 36 energies between phases by 5% on average, and 27 meV per formula unit at most."], "energy_over_the_wurtzite_phase_meV_per_formula_unit": {"layered hexagonal (held flat)": {"r²SCAN+rVV10": 89.9, "r²SCAN": 100.7, "PBEsol": 56.4, "LDA": 47.3, "HSE06": 89.9, "methods_agree_on_the_sign": "yes"}, "rock salt": {"r²SCAN+rVV10": 136.1, "r²SCAN": 182.4, "PBEsol": 64.9, "LDA": 43.4, "HSE06": 148.3, "methods_agree_on_the_sign": "yes"}, "zinc blende": {"r²SCAN+rVV10": 100.2, "r²SCAN": 98.8, "PBEsol": 94.7, "LDA": 98.3, "HSE06": 103.5, "methods_agree_on_the_sign": "yes"}}, "lowest_of_these": {"r²SCAN+rVV10": "wurtzite", "r²SCAN": "wurtzite", "PBEsol": "wurtzite", "LDA": "wurtzite", "HSE06": "wurtzite"}, "changes": {"from": "AlN with Sc on 33.3% of the cation sites, stress-free", "the layered hexagonal (held flat) phase's energy over the wurtzite phase's, in meV per formula unit": {"r²SCAN+rVV10": 14.3, "r²SCAN": 14.4, "PBEsol": 15.7, "LDA": 16.3, "HSE06": 15.8, "methods_agree_on_the_sign": "yes"}, "the rock salt phase's energy over the wurtzite phase's, in meV per formula unit": {"r²SCAN+rVV10": 34.2, "r²SCAN": 35.0, "PBEsol": 38.5, "LDA": 40.1, "HSE06": 39.3, "methods_agree_on_the_sign": "yes"}, "the zinc blende phase's energy over the wurtzite phase's, in meV per formula unit": {"r²SCAN+rVV10": -3.4, "r²SCAN": -3.3, "PBEsol": -4.2, "LDA": -4.9, "HSE06": -3.4, "methods_agree_on_the_sign": "yes"}, "the wurtzite phase's gap, in eV": {"r²SCAN+rVV10": 0.02, "r²SCAN": 0.0, "PBEsol": 0.06, "LDA": 0.07, "HSE06": -0.03, "methods_agree_on_the_sign": "too close to tell"}, "the wurtzite phase's last filled and first empty levels, in eV": {"HSE06": [0.12, 0.09]}}, "phases": {"wurtzite": {"search": "PET-MAD relaxed 51 starts, of which 51 kept this phase, and r²SCAN+rVV10 refined 2.", "r²SCAN+rVV10": {"a_A": 3.278, "c_A": 5.03, "c_over_a": 1.534, "mean_u": 0.3943, "least_and_most_buckling_of_a_column_A": [0.34, 0.64], "volume_per_cation_site_A3": 23.4, "by_element": {"Al": {"coordination": 4.0, "bond_A": 1.909, "bader_charge_e": 2.49}, "Sc": {"coordination": 4.0, "bond_A": 2.076, "bader_charge_e": 1.88}, "In": {"coordination": 4.0, "bond_A": 2.133, "bader_charge_e": 1.52}, "N": {"coordination": 3.8, "bond_A": 1.954, "bader_charge_e": -2.25}}}, "r²SCAN": {"a_A": 3.28, "c_A": 5.048}, "PBEsol": {"a_A": 3.283, "c_A": 5.014}, "LDA": {"a_A": 3.26, "c_A": 4.958}, "gap_eV": {"r²SCAN+rVV10": 3.72, "r²SCAN": 3.75, "PBEsol": 3.25, "LDA": 3.21, "HSE06": 4.55}}, "layered hexagonal (held flat)": {"r²SCAN+rVV10": {"a_A": 3.446, "c_A": 4.317, "c_over_a": 1.253, "mean_u": 0.5, "least_and_most_buckling_of_a_column_A": [0.0, 0.0], "volume_per_cation_site_A3": 22.2, "by_element": {"Al": {"coordination": 4.5, "bond_A": 1.977, "bader_charge_e": 2.51}, "Sc": {"coordination": 4.9, "bond_A": 2.114, "bader_charge_e": 1.88}, "In": {"coordination": 4.9, "bond_A": 2.167, "bader_charge_e": 1.6}, "N": {"coordination": 4.5, "bond_A": 2.023, "bader_charge_e": -2.26}}}, "r²SCAN": {"a_A": 3.451, "c_A": 4.324}, "PBEsol": {"a_A": 3.451, "c_A": 4.304}, "LDA": {"a_A": 3.424, "c_A": 4.263}, "gap_eV": {"r²SCAN+rVV10": 1.99, "r²SCAN": 2.0, "PBEsol": 1.6, "LDA": 1.55, "HSE06": 2.82}, "last_filled_and_first_empty_levels'_shifts_from_the_wurtzite_phase_eV": {"HSE06": [1.23, -0.5]}}, "rock salt": {"search": "PET-MAD relaxed 51 starts, of which 51 kept this phase, and r²SCAN+rVV10 refined 2.", "r²SCAN+rVV10": {"a_A": 4.242, "volume_per_cation_site_A3": 19.08, "by_element": {"Al": {"coordination": 5.8, "bond_A": 2.076, "bader_charge_e": 2.52}, "Sc": {"coordination": 5.9, "bond_A": 2.168, "bader_charge_e": 1.9}, "In": {"coordination": 5.9, "bond_A": 2.197, "bader_charge_e": 1.69}, "N": {"coordination": 5.8, "bond_A": 2.107, "bader_charge_e": -2.28}}}, "r²SCAN": {"a_A": 4.248}, "PBEsol": {"a_A": 4.24}, "LDA": {"a_A": 4.205}, "gap_eV": {"r²SCAN+rVV10": 1.86, "r²SCAN": 1.88, "PBEsol": 1.38, "LDA": 1.32, "HSE06": 2.65}, "last_filled_and_first_empty_levels'_shifts_from_the_wurtzite_phase_eV": {"HSE06": [1.02, -0.88]}}, "zinc blende": {"search": "PET-MAD relaxed 51 starts, of which 51 kept this phase, and r²SCAN+rVV10 refined 2.", "r²SCAN+rVV10": {"a_A": 4.555, "volume_per_cation_site_A3": 23.63, "by_element": {"Al": {"coordination": 4.0, "bond_A": 1.912, "bader_charge_e": 2.48}, "Sc": {"coordination": 4.0, "bond_A": 2.075, "bader_charge_e": 1.87}, "In": {"coordination": 4.0, "bond_A": 2.131, "bader_charge_e": 1.47}, "N": {"coordination": 3.8, "bond_A": 1.957, "bader_charge_e": -2.23}}}, "r²SCAN": {"a_A": 4.562}, "PBEsol": {"a_A": 4.556}, "LDA": {"a_A": 4.519}, "gap_eV": {"r²SCAN+rVV10": 3.27, "r²SCAN": 3.3, "PBEsol": 2.81, "LDA": 2.81, "HSE06": 4.04}, "last_filled_and_first_empty_levels'_shifts_from_the_wurtzite_phase_eV": {"HSE06": [-0.21, -0.72]}}}, "r²SCAN+rVV10_structure_of_the_wurtzite_phase": {"cell_A": [[9.834, 0.0, 0.0], [0.0, 11.355, 0.0], [0.0, 0.0, 10.059]], "fractional_positions": {"Al": "0.9989 0.0104 0.0018; 0.1667 0.2434 0.0002; 0.9986 0.1596 0.2519; 0.9944 0.0059 0.5032; 0.1535 0.2529 0.5031; 0.9968 0.1648 0.7527; 0.1666 0.4120 0.7546; 0.1601 0.9283 0.2551; 0.9937 0.4949 0.5129; 0.9974 0.6704 0.7475; 0.1616 0.9236 0.7515; 0.3338 0.1694 0.2617; 0.5050 0.4090 0.2585; 0.5107 0.2487 0.4996; 0.3390 0.4948 0.0076; 0.5015 0.7476 0.9982; 0.5086 0.9207 0.2583; 0.5127 0.7519 0.5055; 0.5036 0.9131 0.7461; 0.8322 0.2429 0.0050; 0.6676 0.1608 0.2586; 0.6728 0.9978 0.5042; 0.8328 0.2443 0.5009; 0.6725 0.1586 0.7470; 0.6573 0.4995 0.0051; 0.8339 0.9253 0.2577; 0.6732 0.5036 0.5016; 0.8282 0.7525 0.5124; 0.6684 0.6717 0.7529; 0.8391 0.9229 0.7470", "Sc": "0.1631 0.4061 0.2414; 0.9980 0.4941 0.9835; 0.1641 0.7576 0.9903; 0.1615 0.7558 0.5019; 0.3341 0.9999 0.0052; 0.5031 0.2526 0.0008; 0.3364 0.9997 0.4839; 0.3304 0.1653 0.7344; 0.5029 0.4165 0.7415; 0.3393 0.6727 0.2406; 0.3320 0.4946 0.4876; 0.3370 0.6661 0.7479; 0.6694 0.9989 0.9954; 0.8274 0.4086 0.2455; 0.8310 0.7575 0.9859; 0.6661 0.6719 0.2462", "In": "0.9953 0.6727 0.2557; 0.8277 0.4084 0.7498", "N": "0.9970 0.0019 0.1933; 0.1660 0.2282 0.1906; 0.9960 0.1663 0.4416; 0.1456 0.4118 0.4470; 0.0014 0.0045 0.6914; 0.1465 0.2551 0.6917; 0.9987 0.1727 0.9435; 0.1828 0.4058 0.9494; 0.9960 0.4984 0.1863; 0.1698 0.7711 0.2001; 0.9835 0.6588 0.4703; 0.1485 0.9281 0.4409; 0.0117 0.5051 0.7060; 0.1568 0.7597 0.7117; 0.9977 0.6664 0.9342; 0.1549 0.9337 0.9394; 0.3378 0.0037 0.2249; 0.5024 0.2447 0.2116; 0.3307 0.1860 0.4552; 0.5194 0.4106 0.4493; 0.3339 0.9850 0.6944; 0.5174 0.2401 0.6886; 0.3272 0.1699 0.9413; 0.4989 0.4257 0.9469; 0.3455 0.4888 0.2033; 0.5031 0.7698 0.1846; 0.3473 0.6764 0.4540; 0.5205 0.9103 0.4455; 0.3202 0.4915 0.6919; 0.5152 0.7546 0.6926; 0.3416 0.6578 0.9621; 0.4994 0.9031 0.9336; 0.6679 0.0023 0.2051; 0.8323 0.2302 0.1939; 0.6700 0.1612 0.4471; 0.8323 0.4120 0.4604; 0.6691 0.9964 0.6960; 0.8340 0.2297 0.6875; 0.6770 0.1698 0.9345; 0.8130 0.4058 0.9664; 0.6521 0.4953 0.1929; 0.8283 0.7726 0.1909; 0.6718 0.6680 0.4529; 0.8360 0.9171 0.4507; 0.6665 0.5184 0.6872; 0.8327 0.7559 0.7049; 0.6560 0.6590 0.9443; 0.8486 0.9313 0.9325"}}, "run_times": ["one phase's search with PET-MAD, and its r²SCAN+rVV10 relaxations in our DFT code, 6 runs (96 atoms): 112 to 226 s each on 8 vCPUs (AMD EPYC).", "one route's r²SCAN+rVV10 relaxations and elastic bands in our DFT code, with starts and steps from PET-MAD (96 atoms): 739 s on 8 vCPUs (AMD EPYC).", "r²SCAN+rVV10 single points in our DFT code, with a search for lower electronic states and Bader charges (96 atoms): 534 s on 16 vCPUs (AMD EPYC).", "the phases, bands and saddle relaxed again in r²SCAN, in our DFT code, with steps from PET-MAD (96 atoms): 858 s on 8 vCPUs (AMD EPYC).", "r²SCAN single points in our DFT code, with a search for lower electronic states (96 atoms): 228 s on 16 vCPUs (AMD EPYC).", "the phases, bands and saddle relaxed again in PBEsol, in our DFT code, with steps from PET-MAD (96 atoms): 605 s on 8 vCPUs (AMD EPYC).", "PBEsol single points in our DFT code, with a search for lower electronic states (96 atoms): 36 s on 16 vCPUs (AMD EPYC).", "the phases, bands and saddle relaxed again in LDA, in our DFT code, with steps from PET-MAD (96 atoms): 708 s on 8 vCPUs (AMD EPYC).", "LDA single points in our DFT code, with a search for lower electronic states (96 atoms): 62 s on 16 vCPUs (AMD EPYC).", "HSE06 single points in our DFT code, with a search for lower electronic states (96 atoms): 34 s on one H200."]}